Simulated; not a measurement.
{"formula": "Ca6CuIn3", "space_group": "P2_1/m", "property": "relaxed structure and formation energy", "method": {"name": "r²SCAN", "program": "dft", "known_error": "On alloys and other crystals with few anions or none in our tests, it missed measured formation enthalpies by 0.05 eV per atom and volumes by 1.5% on average. Its competing phases and elements may have used any of our builds. Put on one zero, their energies agreed within 0.13 meV per atom in nine of ten, but about one magnetic run in fifty ended in another state."}, "notes": ["A learned potential took the relaxation's first steps, and DFT finished it. No distortion of lower symmetry was looked for, except any that an order of spins or orbitals brings, so the crystal may be unstable against one.", "The hull is built from a list of measured and predicted phases of these elements, in the same method. Most of those were relaxed by a learned potential and then loosely by DFT, which in a few left the potential's cell as it was.", "In our tests the cohesive energies of 22 transition metals missed by 0.4 eV per atom on average, and a compound carries its elements' errors in proportion.", "The states at the Fermi level are averaged over about 0.1 eV.", "A label such as Ca1 counts that element's sites, in the structure's order.", "The formation energy is relative to fcc Ca, fcc Cu and tetragonal In.", "Our list of phases has no other structure of this formula, so none was compared."], "structure": {"cell": {"a": 9.41, "b": 5.358, "c": 12.385, "beta": 112.03}, "sites": [["Ca", "2e", 0.0219, 0.25, 0.4201], ["Ca", "2e", 0.265, 0.25, 0.0012], ["Ca", "2e", 0.3669, 0.25, 0.3601], ["Ca", "2e", 0.382, 0.25, 0.6516], ["Ca", "2e", 0.6528, 0.25, 0.1687], ["Ca", "2e", 0.8216, 0.25, 0.8428], ["Cu", "2e", 0.5438, 0.25, 0.91], ["In", "2e", 0.0775, 0.25, 0.7233], ["In", "2e", 0.737, 0.25, 0.526], ["In", "2e", 0.9773, 0.25, 0.1338]], "relaxed_in": "r²SCAN", "before_relaxation": {"source": "a calculated one from the Alexandria database", "space_group": "P2_1/m", "cell": {"a": 9.442, "b": 5.415, "c": 12.389, "beta": 111.41}, "sites": [["Ca", "2e", 0.0221, 0.25, 0.4193], ["Ca", "2e", 0.2641, 0.25, 0.0016], ["Ca", "2e", 0.366, 0.25, 0.3564], ["Ca", "2e", 0.3845, 0.25, 0.649], ["Ca", "2e", 0.6535, 0.25, 0.1701], ["Ca", "2e", 0.8213, 0.25, 0.8405], ["Cu", "2e", 0.5418, 0.25, 0.9087], ["In", "2e", 0.0828, 0.25, 0.7232], ["In", "2e", 0.7349, 0.25, 0.5271], ["In", "2e", 0.9786, 0.25, 0.1321]]}}, "values": {"formation_energy_eV_per_atom": -0.365, "energy_above_hull_meV_per_atom": 65, "cohesive_energy_eV_per_atom": 2.72, "band_gap_eV": 0.0, "states_at_fermi_level_per_eV_per_atom": 0.39, "unenhanced_sommerfeld_coefficient_mJ_per_K2_per_mol_of_atoms": 0.91, "density_g_per_cm3": 3.72, "volume_Å3_per_atom": 28.94, "magnetic_order": "none", "dimensions_of_bonding": 3, "is_polar": false, "nearest_neighbours_Å": {"Ca–Cu": 2.97, "Ca–In": 3.16, "In–In": 3.22}, "neighbours": {"Ca1": "7 In at 3.16 to 3.59 Å and 5 Ca at 3.45 to 3.69 Å [anticuboctahedron]", "Ca2": "3 Cu (2 at 3.18 and 1 at 3.22 Å), 4 In (1 at 3.23, 2 at 3.51 and 1 at 3.66 Å) and 7 Ca at 3.46 to 4.18 Å", "Ca3": "4 In (1 at 3.31, 2 at 3.34 and 1 at 3.69 Å) and 8 Ca (6 at 3.56 to 3.65 and 2 at 4.18 to 4.20 Å)", "Ca4": "1 Cu at 2.98 Å, 3 In (1 at 3.30 and 2 at 3.38 Å) and 6 Ca at 3.52 to 3.61 Å", "Ca5": "3 Cu (1 at 2.97 and 2 at 3.19 Å), 3 In (1 at 3.24 and 2 at 3.59 Å) and 7 Ca (6 at 3.46 to 3.69 and 1 at 4.20 Å) [1 more In at 4.19 Å]", "Ca6": "1 Cu at 3.03 Å, 5 In at 3.23 to 3.70 Å and 6 Ca at 3.57 to 3.92 Å [distorted anticuboctahedron]", "Cu": "8 Ca at 2.97 to 3.22 Å [cube]", "In1": "8 Ca at 3.16 to 3.59 Å and 3 In (1 at 3.22 and 2 at 3.36 Å)", "In2": "1 In at 3.22 Å and 9 Ca at 3.31 to 3.70 Å", "In3": "9 Ca at 3.23 to 3.69 Å and 2 In at 3.36 Å"}, "shortest_distances_of_other_pairs_Å": {"Cu–Cu": 3.77, "Cu–In": 3.98}, "lowest_mixture_of_other_formulas": [{"formula": "Ca2In", "space_group": "Pnma", "share_of_atoms": 0.84, "formation_energy_eV_per_atom": -0.468, "structure_is_from": "the Materials Project"}, {"formula": "CaCu5", "space_group": "P6/mmm", "share_of_atoms": 0.12, "formation_energy_eV_per_atom": -0.115, "structure_is_from": "the Materials Project"}, {"formula": "CaIn", "space_group": "I4/mmm", "share_of_atoms": 0.04, "formation_energy_eV_per_atom": -0.586, "structure_is_from": "the Materials Project"}], "energy_above_that_mixture_meV_per_atom": 65}, "notes_on_the_results": {"notes": ["No moments survive from a start with parallel spins."]}, "run_times": {"relaxation_and_ground_state": ["The learned potential PET-MAD, first guess at the structure, which DFT may not use (20 atoms): 20 s on 4 vCPUs (AMD EPYC).", "r²SCAN single point (20 atoms, 18 k-points, spin-polarised): 2.2 min on 4 vCPUs (Intel Xeon).", "r²SCAN single point, 3 runs (20 atoms): from 6 s (60 k-points, light settings) to 24 s (180 k-points) on 16 vCPUs, summing to 50 s.", "r²SCAN relaxation (20 atoms, 72 k-points, 5 steps): 30 s on 16 vCPUs (Intel Xeon).", "r²SCAN single point with band energies (20 atoms, 96 k-points, bands at 133 k-points): 95 s on 16 vCPUs (Intel Xeon).", "Together these used 57 vCPU-minutes."]}}